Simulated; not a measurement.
{"series": "Guests making the same hops into vacancies of amorphous Ta₄N, in which only the guest changes", "guest": "W", "host": "amorphous Ta₄N", "what": "One W atom on a site of Ta, hopping into a vacancy of that site's element beside it. A real glass needn't diffuse by vacancies, which can close up, above all when it's warm.", "method": "Plane-wave PAW DFT in our DFT code, in neutral cells at the host's own lattice, with a Gaussian smearing of 0.1 eV and no vibrational terms. r²SCAN relaxed the atoms to about 0.025 eV/Å, and ran climbing-image elastic bands to 0.06, at the one k-point (¼, ¼, ¼) and without the program's default test that a top has only one unstable direction. Its energies are single points with a search for lower electronic states, on a shifted 2×2×2 mesh, with a smooth cutoff centred on 510 eV, and are extrapolated to no smearing. PBEsol and RPBE have the same structures, scaled to the host's volume in that functional, with no relaxation or search of their own, so a very low barrier can come out negative. They start from r²SCAN's state, or for a foreign guest from V to Ni afresh, with a moment on it.", "search": "The learned potential PET-MAD-S 1.6 tried 24 random vacancies, each with up to three of its nearest like atoms. 21 stayed open at both ends of a hop with a barrier, and each took its easiest such hop. r²SCAN ran 12 of them for the host's own atom, and these are among those that it confirmed. So they aren't a fair sample of all its sites, and probably favour that atom over a guest. A guest starts from that atom's band. The potential also relaxed three bowed paths for it, and r²SCAN ran the lowest that went another way, if that was about as low. Other neighbours' hops, and the vacancy's way back round the guest, weren't tried.", "definitions": "The substitution energy is that of exchanging a host atom for the guest, with both elements as reservoirs. It and the binding count from any lower state to which the host relaxed once its atom was put back (host_settled_by_eV). A vacancy's formation energy is against its own element too. The binding is positive where the guest makes the vacancy cheaper to form. The barrier is the path's top over its start. The activation over the host's own atom is the guest's barrier, less that atom's on the same hop and less the binding. An element's reference is its crystal, relaxed in each functional: body-centred cubic W; body-centred cubic Ta. A rate is (kT/h) exp(−barrier/kT), with that prefactor assumed, for a guest that is already at the start. It ignores the hop back, and so is no rate of diffusion. Neighbours lie within 0.45 Å of the sum of the two covalent radii. Charges and volumes are Bader's, and are null where the program warned of unstable basins at or beside the guest, and for Be, whose charges proved erratic. Moments are Hirshfeld's, and in a host that is otherwise no magnet a small one on the cell alone may be an artefact. atoms_near lists those within 3.6 Å of the guest, by their x, y and z from it in Å. band is at the one k-point, and gives each image's distance of the guest from its start in Å, and its energy in eV. Of the other bands, an unfinished one was usually stopped as too high, so its top is no saddle, and one to no well ends under 0.05 eV below its top. band's_warnings are the program's own codes. estimated_change_at_a_relaxed_volume_eV comes from the pressures and the bulk modulus, and isn't included in any value.", "lab_check": "This sort of host hasn't been checked. In metallic glasses, changes between guests in the main method's mean activation over the host's own atom missed those in measured activation energies of diffusion by 105% of their size.", "known_errors": "Sites differ, and one guest's barriers in one host scatter by a median 60% of their mean. A missed path leaves a barrier too high. Twice as many bowed paths from another seed moved 48 barriers by a mean of 0.000 eV (0.0% of their mean size). Going from the one k-point to the mesh moved 1309 barriers of voids and vacancies by a mean of 0.05 eV (5% of their mean size), and a 3×3×3 mesh then moved 16 voids' barriers by a mean of 0.02 eV (1% of their mean size). VASP's r²SCAN, on the same structures, differed from 23 barriers by a mean of 0.005 eV (0.5% of their mean size). The test of a top's order left 13 voids' barriers unchanged, 12 of them in metallic glasses. Three more, in trial cells of nitrides, gave no comparison, as the repeat found a lower start. No larger cell was tried.", "the_host": {"cells": "3 periodic cells with no surface, chosen from four or five for a low energy and no strong Bragg peak, though so small a cell can be partly ordered or demixed. Learned potentials quenched them from the melt (NEP89, under 1 GPa, at about 200 K/ps; PET-MAD-S 1.6 at about 300 K/ps), with springs to keep hot anions from pairing. The learned PET-MAD-S 1.6 annealed each briefly and kept whichever of 650 or more local disturbances, swaps of unlike atoms among them, lowered it, and r²SCAN relaxed it to about zero stress. Such a glass can still settle further, and a deposited film can be more porous, less pure or crystalline.", "atoms_in_a_cell": {"N": 20, "Ta": 80}, "in_r²SCAN_without_spin": {"density_g_cm3": 15.5, "one_cell's_rough_bulk_modulus_GPa": 220, "states_at_the_Fermi_level_per_eV_and_atom": 0.56, "mean_Bader_charges_e": {"N": -1.79, "Ta": 0.45}}}, "over_the_hops": {"on_Ta_sites": {"substitution_energy_eV": {"count": 4, "mean": {"r²SCAN": 0.55, "PBEsol": 0.49, "RPBE": 0.49}, "r²SCAN's_range": [0.21, 0.84], "r²SCAN's_standard_error": 0.13, "methods'_agreement_beyond_0.05_eV": {"on_each_member's_sign": {"agree": 4, "disagree": 0}, "on_each_pair's_order": {"agree": 6, "disagree": 0}}}, "binding_to_the_vacancy_eV": {"count": 4, "mean": {"r²SCAN": -0.18, "PBEsol": -0.18, "RPBE": -0.17}, "r²SCAN's_range": [-0.42, 0.06], "r²SCAN's_standard_error": 0.1, "methods'_agreement_beyond_0.05_eV": {"on_each_member's_sign": {"agree": 3, "disagree": 0, "too_close_to_tell": 1}, "on_each_pair's_order": {"agree": 6, "disagree": 0}}}, "barrier_eV": {"count": 4, "mean": {"r²SCAN": 1.28, "PBEsol": 1.18, "RPBE": 1.21}, "r²SCAN's_range": [0.56, 2.2], "r²SCAN's_standard_error": 0.35, "methods'_agreement_beyond_0.05_eV": {"on_each_member's_sign": {"agree": 4, "disagree": 0}, "on_each_pair's_order": {"agree": 6, "disagree": 0}}}, "activation_over_the_host's_own_atom_eV": {"count": 4, "mean": {"r²SCAN": 0.68, "PBEsol": 0.62, "RPBE": 0.63}, "r²SCAN's_range": [0.41, 0.92], "r²SCAN's_standard_error": 0.11, "methods'_agreement_beyond_0.05_eV": {"on_each_member's_sign": {"agree": 4, "disagree": 0}, "on_each_pair's_order": {"agree": 6, "disagree": 0}}}}}, "hops": [{"hop": 1, "cell": 1, "between_sites_of": "Ta", "barrier_eV": {"r²SCAN": 2.2, "PBEsol": 2.04, "RPBE": 2.1}, "end_over_start_eV": {"r²SCAN": 0.16, "PBEsol": 0.03, "RPBE": 0.22}, "substitution_energy_eV": {"r²SCAN": 0.84, "PBEsol": 0.77, "RPBE": 0.77}, "binding_to_the_vacancy_eV": {"r²SCAN": -0.27, "PBEsol": -0.24, "RPBE": -0.25}, "activation_over_the_host's_own_atom_eV": {"r²SCAN": 0.92, "PBEsol": 0.81, "RPBE": 0.84}, "barrier_of_the_host's_own_atom_eV": {"r²SCAN": 1.56, "PBEsol": 1.47, "RPBE": 1.51}, "vacancy's_formation_energy_with_no_guest_eV": {"r²SCAN": 3.41, "PBEsol": 3.53, "RPBE": 2.99}, "log10_of_the_hop's_rate_per_s": {"100 °C": {"r²SCAN": -16.9, "PBEsol": -14.7, "RPBE": -15.5, "spread": 2.2}, "400 °C": {"r²SCAN": -3.3, "PBEsol": -2.1, "RPBE": -2.6, "spread": 1.2}}, "in_r²SCAN": {"with_no_vacancy": {"distance_from_the_site_Å": 0.1, "neighbours": {"N": {"count": 2, "shortest_Å": 2.2, "mean_Å": 2.33}, "Ta": {"count": 13, "shortest_Å": 2.8, "mean_Å": 3.09}}, "charge_e": -0.38, "volume_Å³": 19.8, "moment_μB": 0.0}, "at_the_start": {"neighbours": {"N": {"count": 2, "shortest_Å": 2.1, "mean_Å": 2.22}, "Ta": {"count": 12, "shortest_Å": 2.75, "mean_Å": 3.12}}, "charge_e": 0.01, "volume_Å³": 20.0, "moment_μB": 0.0, "atoms_near": "N -1.80 0.89 -0.60; N -0.27 -0.85 -2.16; Ta 1.32 2.33 0.60; Ta 1.92 -2.11 0.39; Ta -0.37 1.33 2.67; Ta 2.82 0.61 -0.84; Ta -0.05 -1.69 2.49; Ta -2.85 0.14 1.10; Ta -2.32 -0.71 -1.90; Ta -1.42 2.71 0.39; Ta 1.71 -1.21 -2.62; Ta -0.36 -2.90 -1.65; Ta 2.60 0.09 2.18; Ta -1.60 -2.97 0.77; N 1.96 0.92 -2.78"}, "at_the_top": {"neighbours": {"N": {"count": 3, "shortest_Å": 2.05, "mean_Å": 2.12}, "Ta": {"count": 10, "shortest_Å": 2.76, "mean_Å": 3.23}}, "charge_e": 0.75, "volume_Å³": 19.1, "moment_μB": 0.0, "atoms_near": "N -1.99 0.40 0.24; N -0.49 -1.41 -1.43; N 1.52 0.36 -1.61; Ta 2.75 0.11 0.20; Ta 1.16 1.85 1.70; Ta 1.59 -1.84 -1.67; Ta -1.59 2.18 1.28; Ta -2.55 -1.26 -1.02; Ta 1.61 -2.53 1.35; Ta -0.54 -3.39 -0.67"}, "moving_most_across_the_top": "the guest", "at_the_end": {"neighbours": {"N": {"count": 3, "shortest_Å": 2.15, "mean_Å": 2.18}, "Ta": {"count": 13, "shortest_Å": 3.01, "mean_Å": 3.21}}, "charge_e": 0.52, "volume_Å³": 18.4, "moment_μB": 0.0}, "jump_Å": 2.6, "neighbours_left_behind": 7, "other_atoms_that_moved_over_1_Å": [], "band": [[0.0, 0.0], [0.0, 0.08], [0.4, 0.68], [1.1, 2.15], [2.0, 0.98], [2.6, 0.04], [2.6, 0.14]], "band's_warnings": ["neb_end_point"], "moved_with_spin": false, "rise_in_the_cell's_pressure_from_start_to_top_GPa": 0.06, "estimated_change_at_a_relaxed_volume_eV": {"barrier": 0.0}}}, {"hop": 2, "cell": 1, "between_sites_of": "Ta", "barrier_eV": {"r²SCAN": 0.56, "PBEsol": 0.56, "RPBE": 0.5}, "end_over_start_eV": {"r²SCAN": -0.12, "PBEsol": -0.05, "RPBE": -0.18}, "substitution_energy_eV": {"r²SCAN": 0.62, "PBEsol": 0.56, "RPBE": 0.55}, "binding_to_the_vacancy_eV": {"r²SCAN": -0.42, "PBEsol": -0.41, "RPBE": -0.39}, "activation_over_the_host's_own_atom_eV": {"r²SCAN": 0.6, "PBEsol": 0.59, "RPBE": 0.57}, "barrier_of_the_host's_own_atom_eV": {"r²SCAN": 0.37, "PBEsol": 0.37, "RPBE": 0.33}, "vacancy's_formation_energy_with_no_guest_eV": {"r²SCAN": 1.6, "PBEsol": 1.64, "RPBE": 1.47}, "log10_of_the_hop's_rate_per_s": {"100 °C": {"r²SCAN": 5.4, "PBEsol": 5.4, "RPBE": 6.2, "spread": 0.8}, "400 °C": {"r²SCAN": 9.0, "PBEsol": 9.0, "RPBE": 9.4, "spread": 0.4}}, "in_r²SCAN": {"with_no_vacancy": {"distance_from_the_site_Å": 0.1, "neighbours": {"N": {"count": 2, "shortest_Å": 2.1, "mean_Å": 2.19}, "Ta": {"count": 11, "shortest_Å": 2.7, "mean_Å": 2.98}}, "charge_e": -0.28, "volume_Å³": 19.0, "moment_μB": 0.0}, "at_the_start": {"neighbours": {"N": {"count": 2, "shortest_Å": 2.18, "mean_Å": 2.23}, "Ta": {"count": 11, "shortest_Å": 2.72, "mean_Å": 3.09}}, "charge_e": -0.1, "volume_Å³": 20.7, "moment_μB": 0.0, "atoms_near": "N 0.06 2.07 -0.68; N -2.26 0.15 -0.14; Ta 2.17 -1.63 0.08; Ta 2.05 1.52 -1.13; Ta -1.88 -0.56 -2.23; Ta -0.42 -2.61 -1.41; Ta -2.03 2.18 -0.51; Ta 2.39 0.68 1.83; Ta -2.48 -1.82 0.34; Ta 1.11 -0.85 -2.77; Ta 0.38 2.72 1.48; Ta -0.35 1.92 -2.84"}, "at_the_top": {"neighbours": {"N": {"count": 1, "shortest_Å": 2.31, "mean_Å": 2.31}, "Ta": {"count": 12, "shortest_Å": 2.7, "mean_Å": 3.15}}, "charge_e": -0.27, "volume_Å³": 21.7, "moment_μB": 0.0, "atoms_near": "N -2.06 0.38 -0.97; Ta 2.24 -1.32 -0.73; Ta -0.45 -2.59 1.04; N 0.15 2.36 -1.54; Ta -2.38 -1.63 -0.55; Ta 2.57 0.99 1.05; Ta 0.49 2.99 0.63; Ta 0.37 1.25 2.88; Ta 1.55 -1.34 2.42; Ta -0.26 -2.33 -2.29; Ta 2.07 1.76 -1.91; Ta -1.91 2.45 -1.35; Ta -1.73 -0.25 -3.02; Ta -3.33 0.85 0.71"}, "moving_most_across_the_top": "the guest", "at_the_end": {"neighbours": {"N": {"count": 1, "shortest_Å": 2.61, "mean_Å": 2.61}, "Ta": {"count": 12, "shortest_Å": 2.57, "mean_Å": 3.12}}, "charge_e": -0.53, "volume_Å³": 22.3, "moment_μB": 0.0}, "jump_Å": 2.35, "neighbours_left_behind": 7, "other_atoms_that_moved_over_1_Å": [], "band": [[0.0, 0.0], [0.4, 0.22], [0.9, 0.57], [1.3, 0.44], [1.7, 0.45], [2.1, 0.05], [2.4, -0.14]], "moved_with_spin": false, "rise_in_the_cell's_pressure_from_start_to_top_GPa": -0.33, "estimated_change_at_a_relaxed_volume_eV": {"barrier": -0.03}}}, {"hop": 3, "cell": 2, "between_sites_of": "Ta", "barrier_eV": {"r²SCAN": 1.03, "PBEsol": 1.0, "RPBE": 0.95}, "end_over_start_eV": {"r²SCAN": -1.75, "PBEsol": -1.68, "RPBE": -1.65}, "substitution_energy_eV": {"r²SCAN": 0.54, "PBEsol": 0.48, "RPBE": 0.49}, "binding_to_the_vacancy_eV": {"r²SCAN": 0.06, "PBEsol": 0.02, "RPBE": 0.03}, "activation_over_the_host's_own_atom_eV": {"r²SCAN": 0.41, "PBEsol": 0.42, "RPBE": 0.4}, "barrier_of_the_host's_own_atom_eV": {"r²SCAN": 0.56, "PBEsol": 0.56, "RPBE": 0.53}, "vacancy's_formation_energy_with_no_guest_eV": {"PBEsol": 4.45, "RPBE": 4.03}, "log10_of_the_hop's_rate_per_s": {"100 °C": {"r²SCAN": -1.1, "PBEsol": -0.6, "RPBE": 0.0, "spread": 1.1}, "400 °C": {"r²SCAN": 5.4, "PBEsol": 5.6, "RPBE": 6.0, "spread": 0.6}}, "in_r²SCAN": {"with_no_vacancy": {"distance_from_the_site_Å": 0.1, "neighbours": {"N": {"count": 1, "shortest_Å": 2.18, "mean_Å": 2.18}, "Ta": {"count": 11, "shortest_Å": 2.79, "mean_Å": 3.0}}, "charge_e": -0.54, "volume_Å³": 20.2, "moment_μB": 0.0}, "at_the_start": {"neighbours": {"N": {"count": 1, "shortest_Å": 2.24, "mean_Å": 2.24}, "Ta": {"count": 10, "shortest_Å": 2.66, "mean_Å": 3.02}}, "charge_e": -0.43, "volume_Å³": 21.9, "moment_μB": 0.0, "atoms_near": "N 2.00 0.42 0.90; Ta 0.18 -2.65 0.11; Ta -1.89 -1.03 1.68; Ta 1.04 -0.47 2.53; Ta -1.64 0.65 -2.16; Ta -0.97 1.60 2.17; Ta 0.80 2.03 -2.10; Ta 2.92 0.50 -0.93; N -0.02 3.02 1.02; Ta -3.30 0.45 -0.22; Ta -2.30 -2.33 -1.02; Ta -1.40 3.17 -0.52"}, "at_the_top": {"neighbours": {"N": {"count": 2, "shortest_Å": 2.22, "mean_Å": 2.44}, "Ta": {"count": 8, "shortest_Å": 2.58, "mean_Å": 2.99}}, "charge_e": -0.06, "volume_Å³": 21.6, "moment_μB": 0.0, "atoms_near": "N 1.46 0.89 1.41; Ta -0.44 -2.29 1.09; N 0.72 -2.31 -1.13; Ta -2.15 1.19 -1.32; Ta 2.59 1.03 -0.34; Ta 0.31 2.56 -1.29; Ta 2.43 -1.78 -0.15; Ta 0.51 0.00 2.98; Ta -2.38 -0.47 2.37; Ta -2.94 -1.84 -0.24"}, "moving_most_across_the_top": "the guest", "at_the_end": {"neighbours": {"N": {"count": 2, "shortest_Å": 2.08, "mean_Å": 2.09}, "Ta": {"count": 12, "shortest_Å": 2.67, "mean_Å": 3.05}}, "charge_e": -0.14, "volume_Å³": 19.0, "moment_μB": 0.0}, "jump_Å": 2.85, "neighbours_left_behind": 7, "other_atoms_that_moved_over_1_Å": ["Ta 1.6"], "band": [[0.0, 0.0], [0.3, 0.35], [1.0, 0.97], [1.5, 0.92], [2.2, -0.32], [2.8, -1.52], [2.8, -1.66], [2.9, -1.79]], "moved_with_spin": false, "rise_in_the_cell's_pressure_from_start_to_top_GPa": -0.18, "estimated_change_at_a_relaxed_volume_eV": {"barrier": -0.01}}, "notes_on_the_results": {"doubts": ["At the end, a host atom lies over 1 Å from its place in the hop of the host's own atom."]}}, {"hop": 4, "cell": 3, "between_sites_of": "Ta", "barrier_eV": {"r²SCAN": 1.34, "PBEsol": 1.13, "RPBE": 1.3}, "end_over_start_eV": {"r²SCAN": -1.28, "PBEsol": -1.46, "RPBE": -1.19}, "substitution_energy_eV": {"r²SCAN": 0.21, "PBEsol": 0.16, "RPBE": 0.16}, "binding_to_the_vacancy_eV": {"r²SCAN": -0.09, "PBEsol": -0.08, "RPBE": -0.08}, "activation_over_the_host's_own_atom_eV": {"r²SCAN": 0.8, "PBEsol": 0.65, "RPBE": 0.73}, "barrier_of_the_host's_own_atom_eV": {"r²SCAN": 0.63, "PBEsol": 0.56, "RPBE": 0.64}, "vacancy's_formation_energy_with_no_guest_eV": {"r²SCAN": 2.87, "PBEsol": 2.98, "RPBE": 2.57}, "log10_of_the_hop's_rate_per_s": {"100 °C": {"r²SCAN": -5.2, "PBEsol": -2.3, "RPBE": -4.6, "spread": 2.9}, "400 °C": {"r²SCAN": 3.1, "PBEsol": 4.7, "RPBE": 3.4, "spread": 1.6}}, "in_r²SCAN": {"with_no_vacancy": {"distance_from_the_site_Å": 0.0, "neighbours": {"N": {"count": 2, "shortest_Å": 2.05, "mean_Å": 2.05}, "Ta": {"count": 10, "shortest_Å": 2.62, "mean_Å": 2.89}}, "charge_e": -0.31, "volume_Å³": 18.2, "moment_μB": 0.0}, "at_the_start": {"neighbours": {"N": {"count": 2, "shortest_Å": 2.02, "mean_Å": 2.04}, "Ta": {"count": 9, "shortest_Å": 2.62, "mean_Å": 2.89}}, "charge_e": -0.18, "volume_Å³": 19.5, "moment_μB": 0.0, "atoms_near": "N 1.73 0.75 -0.74; N -1.08 -1.39 1.05; Ta 1.23 2.15 0.86; Ta 1.43 -1.07 -1.95; Ta -0.81 0.28 2.57; Ta -1.44 0.45 -2.26; Ta -2.77 -0.17 0.30; Ta -1.22 -2.33 -0.98; Ta -1.53 2.63 -0.20; Ta 0.92 2.20 -2.31; Ta 0.73 -2.90 1.52"}, "at_the_top": {"neighbours": {"N": {"count": 2, "shortest_Å": 2.05, "mean_Å": 2.08}, "Ta": {"count": 9, "shortest_Å": 2.55, "mean_Å": 3.11}}, "charge_e": 0.34, "volume_Å³": 19.9, "moment_μB": 0.0, "atoms_near": "N -1.80 -0.72 0.67; N 0.57 1.50 -1.36; Ta 0.31 -0.30 -2.52; Ta -0.28 -2.42 1.30; Ta 0.28 2.74 0.33; Ta -1.58 0.96 2.10; Ta -2.01 -1.62 -1.32; N 1.84 -2.00 1.21; Ta 2.49 -1.88 -1.13; Ta -3.52 0.46 -0.11"}, "moving_most_across_the_top": "the guest", "at_the_end": {"neighbours": {"N": {"count": 2, "shortest_Å": 2.05, "mean_Å": 2.11}, "Ta": {"count": 12, "shortest_Å": 2.93, "mean_Å": 3.15}}, "charge_e": 0.13, "volume_Å³": 19.9, "moment_μB": 0.0}, "jump_Å": 2.9, "neighbours_left_behind": 6, "other_atoms_that_moved_over_1_Å": [], "band": [[0.0, 0.0], [0.1, 0.12], [0.6, 0.75], [1.2, 1.27], [1.7, 0.75], [2.2, -0.05], [2.6, -1.1], [2.9, -1.41]], "moved_with_spin": false, "rise_in_the_cell's_pressure_from_start_to_top_GPa": -1.02, "estimated_change_at_a_relaxed_volume_eV": {"barrier": -0.05}}}], "run_times": ["r²SCAN relaxations and elastic bands in our DFT code, for a hop into a vacancy, 3 runs (99 atoms): 32 to 48 s each on one H100.", "searches for lower electronic states, and single points in r²SCAN, PBEsol and RPBE, in our DFT code, 6 runs (99 to 100 atoms): 51 to 147 s each on one H200.", "a search for paths on the learned potential PET-MAD-S 1.6, 4 runs (99 atoms): 282 to 422 s each on 4 vCPUs (AMD EPYC, Intel Xeon).", "r²SCAN relaxations and elastic bands in our DFT code, for a hop into a vacancy, 4 runs (99 atoms): 729 to 1,840 s each on 16 vCPUs (AMD EPYC, Intel Xeon).", "searches for lower electronic states, and single points in r²SCAN, PBEsol and RPBE, in our DFT code, 2 runs (99 to 100 atoms): 65 to 171 s each on one H100.", "r²SCAN relaxations in our DFT code, of a guest on the host's site, 4 runs (100 atoms): 226 to 380 s each on 8 vCPUs (AMD EPYC).", "searches for lower electronic states, and single points in r²SCAN, PBEsol and RPBE, in our DFT code, 7 runs (99 to 100 atoms): 1,329 to 12,804 s each on 16 vCPUs (AMD EPYC, Intel Xeon).", "r²SCAN relaxations and elastic bands in our DFT code, for a hop into a vacancy (99 atoms): 36 s on one H200.", "r²SCAN relaxation of an element's crystal in our DFT code, 2 runs (1 atoms): 9 to 11 s each on 8 vCPUs (AMD EPYC).", "PBEsol relaxation of an element's crystal in our DFT code, 2 runs (1 atoms): 7 to 8 s each on 8 vCPUs (AMD EPYC).", "RPBE relaxation of an element's crystal in our DFT code, 2 runs (1 atoms): 8 to 9 s each on 8 vCPUs (AMD EPYC)."]}